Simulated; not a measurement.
{"material": "amorphous SiO₂/largely crystalline HfO₂ with an oxide layer of 50% Tb and 50% W", "family": "dipole layers between amorphous silica and largely crystalline hafnia", "design": {"dopant": "W", "codopant": "Tb", "share": 50}, "added_cations_1e14_per_cm2": {"Tb": 3.63, "W": 3.63}, "method": "Learned potentials made this structure. NEP89 quenched the two films, and PET-MAD relaxed them, and then, with every mass set to 25 u, melted the middle of the stack at 5000 K, held it at 3200 K for 4.5 ps, cooled it to 1400 K in 9 ps and then to 100 K, and relaxed it. r²SCAN in our DFT code at 500 eV (PAW, Γ point, dipole correction) then relaxed it for up to 12 steps, towards 0.12 eV/Å. Atoms tagged 0 stayed where the potentials put them, and those tagged 2 moved as one body. The undoped stacks' and crystalline oxides' values were calculated beforehand in our DFT code, with the same PAW files. A threshold shift is the vacuum step of a blank, which is the same stack with a layer of HfO₂, less this stack's. The learned potential is poor for open 4f shells, so it melted Y in place of Tb, and only the DFT relaxation tells the two apart. There Tb is trivalent, with its 4f electrons held in the core, so their levels are left out of the gap.", "check_against_measurements": "This method missed its check: for six elements, differences between mean shifts were 0.32 V off, where 0.25 was allowed and predicting no change gives 0.44. That supports a large change's direction, and not its size. The other quantities are unchecked. No measured shift was compared for Tb. No measured shift was compared for W.", "limits": "There is no silicon channel, gate metal or fixed charge, and the layer was put at the interface by hand. The potentials have no explicit long-range electrostatics. PET-MAD's energies favour large dipoles more than r²SCAN's do, so it probably exaggerates differences between layers. The slab's free faces can set its gap. The melt's height is fixed by an assumed volume for each oxide, which the added thickness mostly repeats.", "note": "This is one small glass. Its step scatters from glass to glass by 0.6 to 1.2 V, depending on the layer, so only the mean of many is a prediction. A state's shares are as our DFT code divides it among the atoms, and another division would give other shares.", "caution": "Some of these results are doubtful; see the notes after them.", "zero_of_the_shifts": "The blank only adds HfO₂ to HfO₂, which should shift nothing, yet its vacuum step lies 0.26 ± 0.05 V from that of the stack with no layer, for an unknown cause. So the zero of these shifts is unsure by about that much, and those from the blank were mostly more negative than the measured ones. This layer's mean shift is negative from the blank and positive from the stack with no layer, so the calculation doesn't show which way it moves a threshold.", "threshold_shift_of_all_cells_V": {"mean": -0.208, "standard_error": 0.063, "cells": 125, "mean_from_the_stack_with_no_layer": 0.048}, "r2SCAN": {"vacuum_step_hafnia_less_silica_eV": -1.52, "slab_gap_eV": 2.643, "highest_filled_state_shares": {"O": 0.95, "Si": 0.02, "Hf": 0.0, "W": 0.0, "Tb": 0.03}, "lowest_empty_state_shares": {"O": 0.39, "Si": 0.0, "Hf": 0.05, "W": 0.55, "Tb": 0.01}, "threshold_shift_V": 0.493, "largest_force_left_eV_per_angstrom": 1.658, "dopants": {"Tb": {"effective_coordination_number": 5.99, "oxygen_bond_angstrom": 2.294, "share_of_its_oxygens_on_Si": 0.45, "share_of_its_oxygens_on_Hf": 0.3}, "W": {"effective_coordination_number": 4.95, "oxygen_bond_angstrom": 1.875, "share_of_its_oxygens_on_Si": 0.05, "share_of_its_oxygens_on_Hf": 0.71}}, "Si_O_Si_bridges": 44, "oxygens_on_one_Si": 8, "O_O_bonds": 0}, "structure_from_the_learned_potentials": {"cell_angstrom": [10.5, 10.5, 30.0], "elements": "O Si O Si O O O O O O Si O Si O O O O Si O Si O O O Si O O Si O O O O Si Si Si O O Si O Si O O O O O O O Si Si Si O Si O Si Si O Si O O O O Si O Si Si O O O O O O Si O O Hf O O O O O O O Hf O O Hf O O Hf Hf Hf Hf O O O O O Hf O O O O O Hf O Hf Hf Hf O Hf O Hf Hf O O O Hf O Hf Hf O O O O Hf O O O O O O Hf O O Hf O O Hf O O Hf Hf O O O O W Tb O O O O W W O O O O W O O O O Tb O O Tb Tb O O O", "tags": "10001100010110110101101110011001111100011100111000100111100001000000010011211212221112221112221121211221212112211211211221221222211222112112221111111111111111111111111111", "positions_angstrom": [[1.629, 3.119, 10.38], [8.499, 0.38, 6.588], [6.005, 5.307, 8.181], [9.253, 5.872, 7.124], [8.989, 3.016, 11.506], [7.046, 3.904, 10.022], [2.183, 1.842, 8.369], [8.112, 10.235, 8.032], [0.698, 2.908, 6.449], [6.2, 8.908, 9.295], [9.8, 2.844, 7.296], [9.24, 5.534, 10.591], [1.034, 1.851, 9.506], [5.594, 0.103, 7.562], [3.274, 3.758, 12.321], [7.217, 1.362, 12.5], [1.512, 9.627, 8.038], [6.206, 8.174, 10.725], [10.091, 1.973, 8.632], [9.036, 7.075, 10.024], [4.356, 3.79, 9.903], [7.318, 10.379, 5.576], [6.386, 0.81, 10.077], [2.973, 4.026, 10.775], [6.163, 9.359, 11.887], [7.854, 5.862, 6.291], [1.434, 7.113, 6.274], [0.885, 9.299, 12.415], [2.77, 8.258, 9.999], [1.994, 0.681, 6.009], [9.397, 4.352, 7.662], [1.838, 8.373, 13.338], [0.033, 9.798, 11.12], [8.843, 1.6, 12.339], [1.348, 5.624, 16.752], [6.189, 3.722, 14.308], [5.011, 2.874, 6.374], [5.503, 6.865, 6.073], [4.252, 7.87, 6.081], [7.61, 7.408, 10.728], [2.704, 7.347, 12.436], [0.932, 0.435, 10.324], [9.069, 6.907, 8.387], [4.816, 9.271, 5.365], [10.014, 8.383, 10.397], [2.723, 5.629, 10.496], [8.163, 4.389, 11.13], [2.5, 8.381, 8.43], [2.096, 2.129, 6.765], [8.59, 2.023, 6.566], [3.303, 7.054, 10.973], [5.71, 4.23, 5.792], [5.738, 3.947, 9.057], [7.18, 5.048, 13.999], [6.572, 6.325, 14.759], [6.118, 0.504, 11.68], [9.403, 1.706, 13.817], [1.685, 7.072, 7.894], [0.053, 6.23, 6.156], [9.991, 10.393, 6.282], [1.025, 9.971, 6.508], [4.797, 0.883, 12.574], [6.66, 10.376, 8.744], [6.28, 5.552, 6.58], [3.852, 8.416, 7.548], [5.303, 1.534, 5.492], [3.381, 3.003, 6.339], [5.571, 2.79, 7.918], [1.128, 8.597, 5.679], [9.268, 0.223, 11.553], [5.718, 0.02, 5.939], [2.946, 6.941, 5.588], [9.981, 2.733, 18.778], [8.328, 9.248, 19.464], [6.453, 9.241, 22.815], [10.026, 5.108, 19.02], [1.166, 0.038, 20.862], [6.451, 3.994, 22.816], [0.56, 3.052, 16.506], [8.204, 3.668, 24.627], [8.203, 8.919, 24.628], [4.701, 5.108, 23.11], [3.067, 0.134, 19.123], [2.78, 8.095, 19.27], [9.955, 1.497, 20.554], [9.952, 9.242, 22.811], [1.21, 1.226, 24.575], [8.202, 10.357, 23.102], [1.122, 4.04, 18.148], [2.652, 1.666, 20.562], [10.374, 1.367, 17.22], [9.955, 1.267, 22.62], [4.704, 1.226, 24.574], [2.949, 3.995, 22.817], [7.958, 3.565, 17.409], [4.75, 7.798, 20.81], [4.703, 10.356, 23.102], [0.886, 8.311, 17.116], [1.2, 3.666, 24.635], [4.344, 2.796, 20.493], [8.158, 9.034, 17.368], [6.452, 6.518, 22.625], [2.952, 7.772, 24.206], [8.217, 5.208, 20.98], [2.952, 2.519, 24.202], [3.475, 1.338, 17.289], [9.952, 2.521, 24.203], [1.037, 2.691, 20.945], [1.293, 9.504, 18.883], [1.198, 8.919, 24.629], [1.202, 5.106, 23.109], [9.816, 6.525, 20.541], [3.686, 1.321, 15.297], [2.955, 1.272, 22.614], [8.335, 0.079, 20.984], [3.106, 6.479, 20.533], [4.698, 3.666, 24.63], [6.452, 6.585, 20.403], [4.622, 9.251, 19.429], [9.955, 3.991, 22.816], [8.195, 1.229, 24.572], [1.2, 5.902, 20.992], [1.208, 6.478, 24.578], [1.201, 10.358, 23.101], [10.239, 8.22, 19.539], [2.957, 6.522, 22.622], [2.951, 9.246, 22.82], [9.952, 6.518, 22.625], [8.204, 6.478, 24.58], [6.384, 3.804, 19.513], [6.186, 1.763, 20.265], [6.45, 1.268, 22.616], [4.703, 8.916, 24.628], [6.453, 7.77, 24.207], [3.743, 3.577, 17.106], [8.164, 2.593, 20.358], [9.952, 7.774, 24.204], [4.767, 5.342, 20.915], [8.094, 7.767, 20.817], [6.45, 2.521, 24.2], [8.204, 5.108, 23.107], [4.702, 6.475, 24.584], [2.154, 2.348, 18.626], [4.942, 0.135, 20.864], [4.938, 7.183, 10.966], [0.444, 6.992, 16.068], [7.008, 6.967, 16.76], [7.671, 5.878, 18.715], [1.519, 0.247, 17.157], [5.224, 5.587, 18.112], [2.853, 4.873, 19.188], [6.853, 10.33, 16.879], [4.536, 4.032, 18.692], [6.342, 0.952, 15.517], [8.576, 4.575, 14.638], [8.543, 0.903, 16.597], [6.285, 8.914, 15.79], [8.295, 4.08, 19.044], [7.324, 5.054, 12.357], [9.236, 6.746, 16.303], [9.978, 0.173, 18.907], [0.846, 7.432, 14.323], [4.711, 10.017, 14.492], [6.36, 8.184, 18.943], [5.129, 2.111, 18.353], [4.375, 2.754, 13.757], [8.0, 2.608, 15.171], [2.837, 9.139, 14.301], [6.923, 0.315, 18.795], [4.878, 10.181, 17.382]]}, "structure_after_r2SCAN": {"cell_angstrom": [10.5, 10.5, 30.0], "elements": "O Si O Si O O O O O O Si O Si O O O O Si O Si O O O Si O O Si O O O O Si Si Si O O Si O Si O O O O O O O Si Si Si O Si O Si Si O Si O O O O Si O Si Si O O O O O O Si O O Hf O O O O O O O Hf O O Hf O O Hf Hf Hf Hf O O O O O Hf O O O O O Hf O Hf Hf Hf O Hf O Hf Hf O O O Hf O Hf Hf O O O O Hf O O O O O O Hf O O Hf O O Hf O O Hf Hf O O O O W Tb O O O O W W O O O O W O O O O Tb O O Tb Tb O O O", "tags": "10001100010110110101101110011001111100011100111000100111100001000000010011211212221112221112221121211221212112211211211221221222211222112112221111111111111111111111111111", "positions_angstrom": [[1.587, 3.167, 10.302], [8.499, 0.38, 6.588], [6.005, 5.307, 8.181], [9.253, 5.872, 7.124], [9.031, 2.975, 11.448], [7.11, 3.841, 9.926], [2.183, 1.842, 8.369], [8.112, 10.235, 8.032], [0.698, 2.908, 6.449], [6.204, 8.921, 9.303], [9.8, 2.844, 7.296], [9.255, 5.53, 10.547], [1.029, 1.856, 9.488], [5.594, 0.103, 7.562], [3.064, 3.898, 12.261], [7.297, 1.305, 12.52], [1.512, 9.627, 8.038], [6.232, 8.199, 10.73], [10.091, 1.973, 8.632], [9.055, 7.082, 10.014], [4.402, 3.745, 9.959], [7.318, 10.379, 5.576], [6.483, 0.849, 10.052], [2.942, 4.058, 10.688], [6.1, 9.415, 11.875], [7.854, 5.862, 6.291], [1.434, 7.113, 6.274], [1.001, 9.189, 12.327], [2.832, 8.287, 9.984], [1.994, 0.681, 6.009], [9.397, 4.352, 7.662], [1.844, 8.128, 13.209], [0.106, 9.766, 11.102], [8.92, 1.593, 12.335], [1.294, 5.376, 16.445], [5.841, 3.537, 13.709], [5.011, 2.874, 6.374], [5.503, 6.865, 6.073], [4.252, 7.87, 6.081], [7.664, 7.48, 10.767], [2.753, 7.171, 12.292], [0.951, 0.446, 10.322], [9.069, 6.907, 8.387], [4.816, 9.271, 5.365], [10.052, 8.38, 10.357], [2.795, 5.634, 10.223], [8.203, 4.346, 11.031], [2.5, 8.381, 8.43], [2.096, 2.129, 6.765], [8.59, 2.023, 6.566], [3.375, 7.001, 10.838], [5.71, 4.23, 5.792], [5.738, 3.947, 9.057], [6.609, 5.002, 13.669], [5.888, 6.263, 14.25], [6.118, 0.596, 11.632], [9.419, 1.858, 13.84], [1.685, 7.072, 7.894], [0.053, 6.23, 6.156], [9.991, 10.393, 6.282], [1.025, 9.971, 6.508], [4.754, 0.996, 12.381], [6.66, 10.376, 8.744], [6.28, 5.552, 6.58], [3.852, 8.416, 7.548], [5.303, 1.534, 5.492], [3.381, 3.003, 6.339], [5.571, 2.79, 7.918], [1.128, 8.597, 5.679], [9.382, 0.182, 11.668], [5.718, 0.02, 5.939], [2.946, 6.941, 5.588], [10.108, 2.366, 18.168], [8.396, 9.002, 18.897], [6.517, 9.026, 22.253], [10.019, 4.794, 18.534], [1.18, -0.175, 20.304], [6.515, 3.78, 22.254], [0.877, 2.777, 16.091], [8.268, 3.453, 24.065], [8.267, 8.705, 24.066], [4.765, 4.894, 22.548], [3.098, -0.114, 18.604], [2.826, 7.872, 18.761], [10.013, 1.22, 19.951], [10.016, 9.028, 22.25], [1.274, 1.011, 24.013], [8.266, 10.142, 22.54], [1.206, 3.726, 17.792], [2.813, 1.418, 20.004], [10.288, 1.181, 16.516], [10.019, 1.053, 22.059], [4.768, 1.011, 24.012], [3.013, 3.781, 22.255], [8.062, 3.199, 16.923], [4.794, 7.597, 20.322], [4.767, 10.141, 22.541], [0.973, 8.172, 16.612], [1.264, 3.451, 24.073], [4.464, 2.532, 20.029], [8.146, 8.815, 16.872], [6.516, 6.304, 22.063], [3.016, 7.557, 23.644], [8.245, 4.98, 20.437], [3.015, 2.304, 23.64], [3.52, 0.935, 16.726], [10.016, 2.307, 23.641], [1.141, 2.474, 20.159], [1.317, 9.292, 18.378], [1.262, 8.704, 24.067], [1.266, 4.892, 22.547], [9.886, 6.268, 20.0], [3.382, 0.8, 14.783], [3.018, 1.058, 22.052], [8.416, -0.16, 20.425], [3.187, 6.236, 19.956], [4.762, 3.451, 24.068], [6.485, 6.363, 19.887], [4.688, 8.995, 18.899], [10.019, 3.776, 22.254], [8.259, 1.014, 24.01], [1.28, 5.594, 20.392], [1.272, 6.264, 24.016], [1.265, 10.144, 22.539], [10.321, 7.95, 19.018], [3.021, 6.307, 22.06], [3.014, 9.032, 22.258], [10.016, 6.303, 22.063], [8.268, 6.263, 24.018], [6.355, 3.514, 18.9], [6.202, 1.512, 19.753], [6.514, 1.054, 22.054], [4.767, 8.701, 24.066], [6.517, 7.555, 23.645], [4.074, 3.079, 16.169], [8.213, 2.363, 19.806], [10.016, 7.56, 23.642], [4.844, 5.146, 20.391], [8.148, 7.518, 20.224], [6.514, 2.306, 23.638], [8.268, 4.893, 22.545], [4.766, 6.261, 24.022], [2.743, 2.354, 18.1], [4.918, -0.087, 20.363], [5.002, 7.154, 10.914], [0.451, 6.764, 15.719], [6.91, 6.621, 16.183], [7.618, 5.558, 18.173], [1.474, 0.171, 16.772], [5.321, 5.063, 17.18], [3.061, 4.723, 18.472], [6.79, 10.064, 16.381], [4.575, 3.642, 17.894], [6.05, 0.784, 15.149], [7.743, 4.758, 14.829], [8.316, 0.705, 16.126], [6.427, 8.746, 15.155], [8.277, 3.846, 18.526], [7.345, 5.024, 12.215], [9.263, 6.595, 16.026], [9.947, -0.107, 18.29], [0.745, 7.087, 13.927], [4.677, 9.699, 13.978], [6.268, 7.745, 18.312], [5.232, 1.715, 17.804], [3.878, 2.716, 13.803], [7.53, 2.499, 14.834], [2.766, 8.786, 14.28], [6.773, -0.145, 18.375], [4.812, 9.752, 16.818]]}, "notes_on_the_results": {"known_limit": "Where our DFT code holds a lanthanide's 4f shell in the core, it uses pslibrary's PAW files with an added f projector. That projector was set by agreement with VASP, so a repeat in VASP isn't wholly independent. "}, "run_times": ["melt and quench of 2 cells with the learned potential PET-MAD, 64 runs (170 atoms): 2,822 to 5,839 s each on 4 vCPUs (AMD EPYC, Intel Xeon).", "r²SCAN relaxation in our DFT code, 128 runs (170 atoms): 163 to 1,241 s each on 16 vCPUs (AMD EPYC, Intel Xeon).", "HSE06 single point in our DFT code, 3 runs (170 atoms): 606 to 1,069 s each on 16 vCPUs (AMD EPYC, Intel Xeon)."]}